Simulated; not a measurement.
{"formula": "BaSr2CaNi", "space_group": "P4/mmm", "property": "optical response and colour of a metal", "method": {"name": "r²SCAN", "program": "dft", "known_error": "In our tests on 21 metals, its reflectance near 633 nm missed the measured one by 4 percentage points in the median, but by 19 to 28 in copper, TiN and AuAl₂, and in an earlier test by 38 in VN."}, "notes": ["The spectrum is that of independent particles, without local fields or spin–orbit coupling. The free electrons' damping isn't calculated, but taken as 0.1 eV. The transitions between bands are smeared by 0.1 eV, and their lifetimes, which would smooth peaks and dips, are left out.", "A reflectance is a flat surface's at normal incidence, and the colour is that of its mirror reflection in daylight. They and ε are means over polarisations. The film is free-standing and has that mean ε, and the sunlight is AM1.5G. The sphere is far smaller than the wavelength, and a value for a range is a mean over photon energy. The dip is the lowest clear local minimum from 390 to 750 nm, and its place is only rough.", "These are the figures of the magnetic order that is given, and can change much with that order. The plasma energy and colour can be far off if the moments are false.", "The lowest plasmon is taken as the first energy at which ε₁ rises through zero with an ε₂ under 2, or under 5 if that zero is sharp. The strongest peak of energy loss can lie far higher.", "The remaining notes are on the crystal's structure and ground state.", "r²SCAN can give a metal moments that are too large, or that the real one lacks, and can choose the wrong order."], "values": {"unscreened_plasma_energy_of_free_electrons_eV": 2.52, "polarisation_of_plasmon_and_onset": "none, as they are those of the mean ε", "lowest_plasmon_eV": 4.83, "interband_onset_eV": null, "width_of_clear_window_above_plasmon_eV": 0.0, "reflectance_percent": {"450 nm": 55, "550 nm": 49, "633 nm": 50, "650 nm": 52}, "permittivity_at_633_nm": {"ε1": -3.3, "ε2": 9.2}, "dip_in_reflectance": {"wavelength_nm": 600, "reflectance_percent": 48}, "interband_ε2": {"0.5 eV": 36, "0.75 eV": 27, "1 eV": 20, "1.25 eV": 20, "1.5 eV": 15, "2 eV": 9.1, "3 eV": 4.9, "5 eV": 1.6}, "plasmonic_quality_−ε1/ε2_at_633_nm": 0.36, "colour_CIELAB": {"L*": 76, "a*": 1, "b*": -4, "C*": 4}, "sunlight_absorbed_by_an_opaque_piece_percent": 45, "daylight_through_a_10_nm_film_percent": 43, "width_of_hyperbolic_range_eV": 0.0, "absorption_of_a_small_sphere_in_water_um2_per_um3": {"400 to 700 nm": 39, "700 to 1350 nm": 8.9}, "mean_interband_ε2_from_800_to_2500_nm": 23}, "structure": {"cell": {"a": 6.035, "c": 5.836}, "sites": [["Ba", "1a", 0, 0, 0], ["Sr", "2e", 0, 0.5, 0.5], ["Ca", "1c", 0.5, 0.5, 0], ["Ni", "1d", 0.5, 0.5, 0.5]], "relaxed_in": "r²SCAN", "starting_structure": "a calculated one from the Alexandria database"}, "ground_state": {"method": "r²SCAN", "program": "dft", "energy_above_hull_meV_per_atom": 93, "magnetic_order": "ferromagnetic"}, "notes_on_the_results": {"notes": ["The free electrons' plasma energy is 2.52 eV (2.5 across c and 2.6 along c). With the transitions between bands, the lowest plasmon lies at 4.83 eV, where the mean ε₁ rises through zero and ε₂, with the free electrons' part, is 1.4. By axis, the lowest plasmons are: 4.81 eV (a zero at 0.98 eV is too damped) across c and 4.92 eV along c.", "Up to 8 eV, the mean ε₂ of the transitions between bands has a local peak of 2.1 at 5.9 eV. It is already over 1 at 0.3 eV, the lowest energy that is looked at, so no onset is given. It is over 1 at the plasmon, so no clear window, in which it would stay under 1, opens there.", "Between 0.5 and 5 eV, a small sphere of it in water absorbs with its most prominent peak at 3.64 eV, where its cross-section for each volume is 129 μm² per μm³ and ε is −2.4 + 2.4i. The sphere's plasmon needs ε₁ near −3.5 and a small ε₂.", "From 0.99 eV to 1.14 eV, ε₁ is negative for one polarisation and positive for another, and that is the widest of several such stretches. But to count as hyperbolic it has to be larger in size than ε₂ in both, and no such range is 0.05 eV wide. Within that stretch it comes nearest at 1.08 eV, where ε is 1.2 + 21i across c and −5.7 + 20i along c."]}, "run_times": {"this_property": ["r²SCAN single point with independent-particle optics (5 atoms, 384 k-points, 96-point k-mesh for the optics, 111 bands, k·p interpolation between the k-points, spin-polarised): 2.0 min on 4 vCPUs (Intel Xeon)."]}}